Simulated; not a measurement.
{"material": "amorphous Ge₀.₇Sm₀.₃O₁.₈₅ on GaN", "family": "amorphous insulators on GaN and silicon carbide", "design": {"channel": "GaN", "host": "Ge", "guest": "Sm", "share": 0.3, "nitrogen": 0}, "what": "one cell of amorphous Ge₀.₇Sm₀.₃O₁.₈₅", "formula": "Sm12Ge28O74", "method": "Quenched from the melt with the learned potential PET-MAD, which also gave the vibrations, and relaxed with its cell in r²SCAN (our DFT code). The gap with vibrations is from one snapshot, so its difference from the gap at rest is noisy. A gap is at Γ. It passes over one filled level for every 20 anions, and up to as many empty ones that are spread over fewer than ten atoms. The optical permittivity is from r²SCAN in VASP.", "check_against_measurements": {"summary": "Barriers for holes were compared with 18 photoemission values from three groups, mostly of simple oxides on GaN. A change of insulator within one group's values was 0.63 eV off, against 1.03 eV for predicting no change, but among the metal oxides alone it was hardly better than predicting no change. Barriers for electrons failed the same check (1.6 eV off, no better than no change), and oxynitrides, the interface's own dipole and the other properties are unchecked.", "properties": {"barrier for holes": {"bar": "missed, with an error in a change of 0.63 eV, where 0.5 was allowed and predicting no change gives 1.03", "least_change_taken_as_resolved": "0.65 eV"}}, "failed": {"barrier for electrons": "an error in a change of 1.63 eV, against a bar of 0.50 and 1.60 for predicting no change"}}, "known_limit": "Against 12 measured cases on GaN and SiC, ten of this method's conduction edges were within about 0.8 eV, as often high as low. MgO's was about 3 eV too low, and that of an oxide of Al and Ti 1.5 eV too high. So a change in the barrier for electrons between insulators was no better than predicting none. Where our DFT code holds a lanthanide's 4f shell in the core, it uses pslibrary's PAW files with an added f projector. That projector was set by agreement with VASP, so a repeat in VASP isn't wholly independent.", "caveats": ["The learned potential treated Sm as Y. DFT has Sm with its 4f shell in the core, so the edges leave out any 4f levels.", "By our own rule, a cell is partly crystallised if its cations' strongest Bragg peak is over half a perfect crystal's. Glassy ones have 0.15 to 0.4 of it, and some lie between.", "The hybrid's gaps of these glasses can miss those of real films by about 2 eV either way. Silica's is 9.9 eV against a measured 8.9 (Afanas'ev and Stesmans, 2000), and MgO's barriers on GaN are 2.3 eV for holes and 0.1 for electrons, against a measured 1.2 and 2.8 (Supardan and colleagues, 2019)."], "quench_ps": 14.4, "partly_crystallised": false, "density_g_cm3": 5.126, "optical_permittivity_zz": 3.181, "gap_ev": {"r2scan": 3.225, "hse06": 4.37, "dielectric_dependent_pbe0": 5.773, "dielectric_dependent_pbe0_with_vibrations": 5.55}, "cations": {"Ge": {"anions_around": 4.286, "median_bond_angstrom": 1.778}, "Sm": {"anions_around": 7.167, "median_bond_angstrom": 2.394}}, "largest_force_left_ev_angstrom": 0.045, "structure_from_learned_potential": {"lattice_angstrom": [[11.667, 0.0, 0.0], [0.0, 11.667, 0.0], [0.0, 0.0, 11.667]], "sites_fractional": [["Ge", 0.8033, 0.1651, 0.3353], ["O", 0.6069, 0.4584, 0.0371], ["O", 0.8686, 0.2829, 0.7221], ["O", 0.3446, 0.4688, 0.4623], ["O", 0.9638, 0.722, 0.5935], ["O", 0.9465, 0.7761, 0.1278], ["Ge", 0.7901, 0.7834, 0.3641], ["Ge", 0.17, 0.4133, 0.0762], ["O", 0.0454, 0.596, 0.2593], ["Sm", 0.7912, 0.7057, 0.7151], ["O", 0.7801, 0.5914, 0.5655], ["O", 0.3811, 0.9165, 0.4645], ["Sm", 0.1257, 0.132, 0.4338], ["Sm", 0.5153, 0.3348, 0.7385], ["O", 0.7832, 0.6407, 0.3336], ["O", 0.5447, 0.5816, 0.471], ["O", 0.6456, 0.3361, 0.6], ["Sm", 0.883, 0.503, 0.243], ["O", 0.5255, 0.2213, 0.9042], ["O", 0.3773, 0.7192, 0.5528], ["Ge", 0.0977, 0.1686, 0.9527], ["Ge", 0.3432, 0.3078, 0.4775], ["O", 0.8816, 0.2672, 0.2566], ["O", 0.3979, 0.8749, 0.2075], ["Ge", 0.5994, 0.1062, 0.8482], ["Ge", 0.038, 0.7442, 0.2732], ["O", 0.9761, 0.9405, 0.6035], ["O", 0.7939, 0.5979, 0.0806], ["O", 0.1179, 0.5235, 0.9981], ["O", 0.3873, 0.4002, 0.8779], ["O", 0.7351, 0.082, 0.9079], ["O", 0.3118, 0.6391, 0.3307], ["O", 0.6697, 0.1321, 0.2742], ["O", 0.7533, 0.2493, 0.4498], ["Ge", 0.3733, 0.5357, 0.8267], ["Sm", 0.1011, 0.9487, 0.7999], ["O", 0.5158, 0.9819, 0.8694], ["O", 0.6803, 0.4344, 0.8136], ["O", 0.3817, 0.7991, 0.7581], ["Ge", 0.8282, 0.4091, 0.7879], ["Ge", 0.4265, 0.0521, 0.5181], ["O", 0.1186, 0.7246, 0.4206], ["Sm", 0.0616, 0.565, 0.8296], ["O", 0.3829, 0.2988, 0.6199], ["O", 0.685, 0.652, 0.8881], ["O", 0.3816, 0.0761, 0.0439], ["Ge", 0.7218, 0.9431, 0.1558], ["Ge", 0.3663, 0.9906, 0.9166], ["O", 0.7545, 0.8518, 0.022], ["O", 0.5307, 0.2914, 0.1734], ["Ge", 0.4526, 0.998, 0.1595], ["Ge", 0.4264, 0.5545, 0.3695], ["Ge", 0.0055, 0.2342, 0.1788], ["Sm", 0.5536, 0.7869, 0.8555], ["O", 0.1878, 0.8506, 0.6381], ["Ge", 0.9368, 0.5658, 0.5565], ["O", 0.4989, 0.5327, 0.2416], ["O", 0.8941, 0.0634, 0.4031], ["Sm", 0.0185, 0.962, 0.1184], ["Ge", 0.5376, 0.2029, 0.3065], ["Ge", 0.672, 0.1868, 0.5719], ["O", 0.1352, 0.841, 0.2123], ["Ge", 0.5907, 0.4317, 0.1836], ["O", 0.0585, 0.3767, 0.1793], ["O", 0.2694, 0.03, 0.8168], ["O", 0.8427, 0.0256, 0.1682], ["O", 0.1381, 0.0314, 0.9939], ["O", 0.6934, 0.8522, 0.2693], ["O", 0.4812, 0.3128, 0.3921], ["O", 0.3036, 0.4099, 0.1351], ["O", 0.0782, 0.1214, 0.2407], ["O", 0.7287, 0.8715, 0.7916], ["O", 0.7671, 0.8587, 0.4967], ["O", 0.9437, 0.9491, 0.9194], ["O", 0.8995, 0.5287, 0.7221], ["O", 0.055, 0.148, 0.8102], ["Ge", 0.0238, 0.2663, 0.7127], ["O", 0.1375, 0.9433, 0.4385], ["O", 0.196, 0.2741, 0.9973], ["Sm", 0.7096, 0.4536, 0.4626], ["Sm", 0.3962, 0.282, 0.0298], ["O", 0.9103, 0.4726, 0.4312], ["O", 0.4154, 0.6491, 0.9187], ["O", 0.7711, 0.076, 0.6104], ["O", 0.9345, 0.8289, 0.3477], ["O", 0.1503, 0.7862, 0.8825], ["O", 0.2036, 0.3164, 0.4133], ["O", 0.9125, 0.7017, 0.884], ["O", 0.8557, 0.4469, 0.9336], ["O", 0.2461, 0.6066, 0.7937], ["O", 0.5603, 0.1156, 0.4798], ["O", 0.974, 0.1965, 0.0368], ["Ge", 0.0724, 0.8324, 0.5269], ["Ge", 0.343, 0.8567, 0.6178], ["O", 0.3682, 0.8494, 0.9689], ["O", 0.0809, 0.5257, 0.5742], ["O", 0.4356, 0.1013, 0.2682], ["O", 0.4198, 0.9883, 0.6538], ["Ge", 0.496, 0.6434, 0.6034], ["O", 0.319, 0.1438, 0.4692], ["Ge", 0.8583, 0.7216, 0.0207], ["Ge", 0.8514, 0.9828, 0.5277], ["Sm", 0.2794, 0.8246, 0.336], ["Ge", 0.7994, 0.9469, 0.8971], ["O", 0.5934, 0.1553, 0.7065], ["O", 0.5965, 0.723, 0.6773], ["O", 0.0533, 0.204, 0.5844], ["O", 0.5916, 0.9909, 0.0998], ["Ge", 0.7181, 0.5205, 0.9552], ["O", 0.7094, 0.422, 0.2711], ["O", 0.4611, 0.5295, 0.7006], ["Sm", 0.1604, 0.5132, 0.4093], ["Ge", 0.2926, 0.7466, 0.8742], ["O", 0.0746, 0.3811, 0.7891]]}, "structure_after_r2scan": {"lattice_angstrom": [[11.753, -0.117, -0.089], [-0.117, 11.71, 0.113], [-0.089, 0.113, 11.822]], "sites_fractional": [["Ge", 0.8021, 0.1721, 0.3379], ["O", 0.6039, 0.461, 0.0373], ["O", 0.8608, 0.281, 0.728], ["O", 0.3487, 0.4603, 0.4596], ["O", 0.9737, 0.7239, 0.6029], ["O", 0.9461, 0.7715, 0.127], ["Ge", 0.7904, 0.7772, 0.3617], ["Ge", 0.173, 0.4167, 0.075], ["O", 0.0517, 0.5969, 0.2593], ["Sm", 0.7894, 0.7119, 0.7112], ["O", 0.7877, 0.6019, 0.5554], ["O", 0.395, 0.9187, 0.4728], ["Sm", 0.1165, 0.13, 0.441], ["Sm", 0.5142, 0.333, 0.7335], ["O", 0.7787, 0.6356, 0.3286], ["O", 0.5385, 0.5889, 0.4727], ["O", 0.6492, 0.3356, 0.5966], ["Sm", 0.8878, 0.5002, 0.2344], ["O", 0.5284, 0.2202, 0.902], ["O", 0.3683, 0.7225, 0.555], ["Ge", 0.0917, 0.1729, 0.9551], ["Ge", 0.3442, 0.3008, 0.4697], ["O", 0.8859, 0.27, 0.2578], ["O", 0.4011, 0.8705, 0.2058], ["Ge", 0.6029, 0.1078, 0.8497], ["Ge", 0.0411, 0.7424, 0.2799], ["O", 0.9782, 0.9445, 0.5935], ["O", 0.7928, 0.5967, 0.0754], ["O", 0.1217, 0.5263, 0.9963], ["O", 0.3828, 0.3982, 0.871], ["O", 0.7355, 0.0824, 0.9137], ["O", 0.3118, 0.6333, 0.332], ["O", 0.6702, 0.1375, 0.2764], ["O", 0.7592, 0.2523, 0.4521], ["Ge", 0.3715, 0.5347, 0.8212], ["Sm", 0.0982, 0.9487, 0.803], ["O", 0.5161, 0.9846, 0.8687], ["O", 0.68, 0.4322, 0.816], ["O", 0.3819, 0.8023, 0.7571], ["Ge", 0.8267, 0.4073, 0.7924], ["Ge", 0.4271, 0.0588, 0.5222], ["O", 0.1138, 0.722, 0.4263], ["Sm", 0.06, 0.5728, 0.8245], ["O", 0.3838, 0.2836, 0.6104], ["O", 0.6858, 0.648, 0.8832], ["O", 0.3851, 0.0699, 0.0435], ["Ge", 0.7218, 0.9363, 0.1535], ["Ge", 0.37, 0.9883, 0.9173], ["O", 0.7511, 0.848, 0.0207], ["O", 0.5301, 0.2931, 0.1732], ["Ge", 0.4569, 0.9948, 0.1594], ["Ge", 0.4262, 0.5509, 0.3685], ["Ge", 0.0067, 0.2362, 0.1793], ["Sm", 0.5555, 0.7873, 0.8604], ["O", 0.1883, 0.8511, 0.6403], ["Ge", 0.9397, 0.5686, 0.5608], ["O", 0.5079, 0.5323, 0.2491], ["O", 0.8907, 0.0648, 0.399], ["Sm", 0.0184, 0.9628, 0.1244], ["Ge", 0.5381, 0.2032, 0.3038], ["Ge", 0.6766, 0.1871, 0.5728], ["O", 0.1369, 0.8395, 0.2187], ["Ge", 0.5907, 0.4329, 0.1825], ["O", 0.0623, 0.3778, 0.177], ["O", 0.2692, 0.0314, 0.8239], ["O", 0.8389, 0.023, 0.1641], ["O", 0.136, 0.0378, 0.9957], ["O", 0.6937, 0.8469, 0.2682], ["O", 0.4808, 0.3094, 0.3869], ["O", 0.3071, 0.4122, 0.132], ["O", 0.077, 0.125, 0.2442], ["O", 0.7286, 0.8785, 0.792], ["O", 0.7718, 0.8524, 0.4929], ["O", 0.9409, 0.9498, 0.9237], ["O", 0.8903, 0.528, 0.7207], ["O", 0.0496, 0.1504, 0.8144], ["Ge", 0.0147, 0.2677, 0.7177], ["O", 0.144, 0.9386, 0.4409], ["O", 0.1909, 0.278, 0.9991], ["Sm", 0.7076, 0.4616, 0.4566], ["Sm", 0.3951, 0.2793, 0.027], ["O", 0.9218, 0.4813, 0.433], ["O", 0.4138, 0.6443, 0.9152], ["O", 0.7712, 0.0706, 0.6038], ["O", 0.9334, 0.8247, 0.343], ["O", 0.154, 0.7802, 0.8811], ["O", 0.2013, 0.3122, 0.4149], ["O", 0.9114, 0.7073, 0.8837], ["O", 0.8535, 0.4464, 0.9359], ["O", 0.2483, 0.6077, 0.7863], ["O", 0.5621, 0.1181, 0.484], ["O", 0.9716, 0.1974, 0.0404], ["Ge", 0.0753, 0.831, 0.5305], ["Ge", 0.3419, 0.8618, 0.62], ["O", 0.3708, 0.8451, 0.9654], ["O", 0.0801, 0.5261, 0.5905], ["O", 0.4399, 0.0982, 0.2635], ["O", 0.4038, 0.001, 0.6577], ["Ge", 0.489, 0.649, 0.6014], ["O", 0.3206, 0.1398, 0.4561], ["Ge", 0.8587, 0.7222, 0.0187], ["Ge", 0.85, 0.9812, 0.5221], ["Sm", 0.2872, 0.8227, 0.344], ["Ge", 0.7979, 0.9491, 0.9003], ["O", 0.6038, 0.154, 0.7084], ["O", 0.5916, 0.7269, 0.6742], ["O", 0.0448, 0.2114, 0.5906], ["O", 0.5931, 0.9871, 0.1003], ["Ge", 0.7169, 0.5179, 0.9529], ["O", 0.7108, 0.416, 0.2658], ["O", 0.4569, 0.5321, 0.6968], ["Sm", 0.155, 0.5092, 0.4191], ["Ge", 0.2951, 0.7436, 0.8709], ["O", 0.0619, 0.3808, 0.7969]]}, "run_times": ["r²SCAN and HSE06 on the channel's crystal in our DFT code (4 atoms): 11 s on 16 vCPUs (Intel Xeon).", "melt, quench and vibrations of the glass with PET-MAD, 6 runs (114 atoms): 2,715 to 2,934 s each on 4 vCPUs (AMD EPYC).", "r²SCAN relaxation of the glass in our DFT code, 6 runs (114 atoms): 329 to 1,053 s each on 16 vCPUs (Intel Xeon).", "levels of the glass in our DFT code, once with HSE06 and twice with dielectric-dependent PBE0, 6 runs (114 atoms): 584 to 788 s each on 16 vCPUs (Intel Xeon).", "melt and quench of the insulator on the channel with PET-MAD, 10 runs (291 atoms): 1,338 to 1,993 s each on 16 vCPUs (AMD EPYC).", "r²SCAN relaxation of the stack in our DFT code, 10 runs (381 atoms): 588 to 1,429 s each on 16 vCPUs (Intel Xeon)."]}